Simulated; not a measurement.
{"formula": "La6CoIrSn2", "space_group": "C2/m", "property": "optical response and colour of a metal", "method": {"name": "r²SCAN", "program": "dft", "known_error": "In our tests on 21 metals, its reflectance near 633 nm missed the measured one by 4 percentage points in the median, but by 19 to 28 in copper, TiN and AuAl₂, and in an earlier test by 38 in VN."}, "notes": ["The spectrum is that of independent particles, without local fields or spin–orbit coupling. The free electrons' damping isn't calculated, but taken as 0.1 eV. The transitions between bands are smeared by 0.1 eV, and their lifetimes, which would smooth peaks and dips, are left out.", "A reflectance is a flat surface's at normal incidence, and the colour is that of its mirror reflection in daylight. They and ε are means over polarisations. The film is free-standing and has that mean ε, and the sunlight is AM1.5G. The sphere is far smaller than the wavelength, and a value for a range is a mean over photon energy. The dip is the lowest clear local minimum from 390 to 750 nm, and its place is only rough.", "r²SCAN misplaces the f levels of La, so the transitions from or to them are unreliable.", "The lowest plasmon is taken as the first energy at which ε₁ rises through zero with an ε₂ under 2, or under 5 if that zero is sharp. The strongest peak of energy loss can lie far higher. Over 8 eV ε₁ often grazes zero, so the plasmon can be many eV wide, and another zero could have counted. Its energy hasn't been tested against measurement.", "The remaining notes are on the crystal's structure and ground state.", "r²SCAN puts the magnetic metals Cr, Fe and Co too low in energy beside many of their compounds, so one that has been made can seem unstable, most of all where that element is among its competing phases."], "values": {"unscreened_plasma_energy_of_free_electrons_eV": 3.0, "least_unscreened_plasma_energy_over_polarisations_eV": 2.37, "polarisation_of_plasmon_and_onset": "in the direction in which the crystal conducts best", "lowest_plasmon_eV": 11.15, "interband_onset_eV": null, "reflectance_percent": {"450 nm": 53, "550 nm": 50, "633 nm": 48, "650 nm": 47}, "permittivity_at_633_nm": {"ε1": 6.8, "ε2": 18}, "dip_in_reflectance": {"wavelength_nm": 660, "reflectance_percent": 47}, "interband_ε2": {"0.5 eV": 45, "0.75 eV": 21, "1 eV": 18, "1.25 eV": 24, "1.5 eV": 23, "2 eV": 19, "3 eV": 14, "5 eV": 7.0}, "colour_CIELAB": {"L*": 76, "a*": 0, "b*": -2, "C*": 2}, "sunlight_absorbed_by_an_opaque_piece_percent": 48, "daylight_through_a_10_nm_film_percent": 23, "width_of_hyperbolic_range_eV": 0.0, "absorption_of_a_small_sphere_in_water_um2_per_um3": {"400 to 700 nm": 14, "700 to 1350 nm": 5.4}, "mean_interband_ε2_from_800_to_2500_nm": 24}, "structure": {"cell": {"a": 13.248, "b": 7.485, "c": 7.643, "beta": 122.34}, "sites": [["La", "4i", 0.2551, 0, 0.3268], ["La", "8j", 0.0391, 0.241, 0.8019], ["Co", "2a", 0, 0, 0], ["Ir", "2d", 0, 0.5, 0.5], ["Sn", "4i", 0.2581, 0, 0.7695]], "relaxed_in": "r²SCAN", "starting_structure": "a calculated one from the Alexandria database"}, "ground_state": {"method": "r²SCAN", "program": "dft", "energy_above_hull_meV_per_atom": 106, "magnetic_order": "none"}, "notes_on_the_results": {"notes": ["The free electrons' plasma energy is 3.00 eV (3.4 along b, 3.2 at 4° from c and 2.4 nearly perpendicular to the bc plane). The plasmon is given for light polarised in the direction in which the crystal conducts best. That polarisation's ε₁ first rises through zero at 0.92 eV, but with an ε₂ of 17 that is too damped to count as a plasmon. The lowest zero that is sharp, or has little loss, is the plasmon at 11.15 eV.", "Up to 8 eV, the mean ε₂ of the transitions between bands has a local peak of 25 at 1.4 eV. For light polarised in the direction in which the crystal conducts best, the ε₂ of the transitions between bands is already over 1 at 0.3 eV, the lowest energy that is looked at, so no onset is given. A clear window, in which it stays under 1 just above the plasmon, is looked for only where the plasmon lies under 5 eV.", "At 633 nm, depending on the polarisation, the reflectance runs from 45 to 50%, a contrast of 5 points.", "The absorption of a small sphere of it in water has no strong, clear peak between 0.5 and 5 eV, but rises to 74 μm² per μm³ by 5 eV. The sphere's plasmon needs ε₁ near −3.5 and a small ε₂.", "From 2.24 eV to 2.91 eV, ε₁ is negative for one polarisation and positive for another, and that is the widest of several such stretches. But to count as hyperbolic it has to be larger in size than ε₂ in both, and no such range is 0.05 eV wide. Within that stretch it comes nearest at 2.59 eV, where ε is −2.4 + 17i at 47° from c and 2.7 + 18i along b.", "The remaining notes are on the crystal's structure and ground state.", "The crystal's relaxation began in space group P-1 with 10 atoms in the primitive cell, and ended within 0.03 Å of the higher symmetry of space group C2/m."]}, "run_times": {"this_property": ["r²SCAN single point with independent-particle optics (10 atoms, 6×6×6 k-mesh, 235 bands, k·p interpolation between the k-points): 3.9 min on 16 vCPUs (Intel Xeon)."]}}